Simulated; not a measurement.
{"material": "amorphous C₅₄Si₄₆ at 2.598 g/cm³", "nominal_atomic_percent": {"C": 54.0, "Si": 46.0}, "how_its_cells_were_made": "Learned potentials (NEPs) cooled 6 melts of about 100 atoms (starting temperature 3700 to 4100 K) at 8.1 to 36 K/ps, at the stated density. Of several coolings of each, the amorphous one of lowest energy was annealed by the learned potential PET-MAD. The amorphous ones were 6 from the NEP fitted to PBEsol. VASP, in r²SCAN+rVV10 without spin, then relaxed each glass's atoms at 0 K. Springs hindered gas molecules from forming while it was hot. The density is an input. So fast a quench leaves far more dangling bonds than a real film has, and the composition may really crystallise or unmix.", "cell": "Number 5 of 6. One cell's values scatter about the glass's.", "atoms_in_the_cell": {"C": 54, "Si": 46}, "structure": {"method": "A learned potential's quench, last relaxed in r²SCAN+rVV10 by our DFT code.", "cubic_cell_side_angstrom": 10.744, "positions_angstrom": {"C": [[0.13, 7.25, 8.45], [8.84, 2.44, 0.43], [6.53, 4.42, 3.3], [3.64, 7.59, 7.2], [8.03, 4.65, 3.21], [6.57, 9.16, 10.61], [7.9, 9.15, 0.28], [6.37, 7.63, 2.47], [7.31, 1.32, 5.42], [8.73, 9.4, 4.35], [1.17, 10.11, 3.36], [6.14, 9.46, 9.16], [1.34, 2.11, 4.28], [1.94, 2.62, 7.11], [4.33, 9.65, 2.01], [3.71, 4.53, 2.05], [10.71, 4.48, 1.66], [0.04, 4.27, 9.01], [2.6, 5.07, 8.9], [1.03, 6.75, 3.1], [2.44, 10.55, 6.42], [7.14, 3.8, 7.54], [3.04, 4.35, 3.17], [4.43, 4.64, 0.96], [4.28, 1.94, 4.81], [9.31, 6.75, 0.86], [4.16, 7.55, 10.28], [9.28, 1.37, 3.3], [4.36, 4.47, 6.64], [1.06, 8.54, 8.69], [7.67, 1.0, 8.56], [1.2, 2.06, 10.1], [1.82, 9.97, 0.28], [1.59, 5.44, 5.83], [3.08, 1.35, 1.97], [6.33, 6.58, 5.68], [7.82, 3.81, 0.38], [0.26, 1.08, 9.2], [4.52, 1.05, 10.44], [0.48, 8.28, 5.74], [9.75, 3.3, 5.69], [5.02, 1.29, 7.36], [9.22, 8.61, 3.36], [10.46, 0.47, 6.05], [9.01, 9.25, 9.92], [6.41, 6.54, 8.35], [8.14, 9.07, 6.81], [6.25, 1.86, 2.25], [7.64, 6.33, 9.02], [5.33, 9.51, 5.17], [1.7, 6.62, 0.14], [4.14, 7.08, 4.09], [9.5, 3.74, 8.83], [9.15, 5.9, 6.27]], "Si": [[3.9, 2.72, 6.59], [2.73, 1.12, 0.1], [7.86, 9.87, 8.48], [0.04, 2.72, 0.91], [7.18, 10.05, 5.32], [0.13, 6.64, 6.53], [9.79, 9.5, 5.96], [0.27, 1.32, 2.84], [5.06, 7.91, 8.67], [1.67, 3.41, 8.78], [5.53, 0.56, 9.05], [0.96, 3.42, 5.69], [8.13, 1.65, 2.0], [4.8, 7.72, 5.74], [4.29, 0.28, 5.9], [2.0, 8.79, 6.98], [2.97, 2.41, 3.49], [8.19, 8.05, 1.85], [4.83, 0.77, 1.49], [9.18, 7.36, 9.72], [2.5, 10.27, 2.06], [3.41, 5.8, 10.47], [1.3, 0.32, 4.96], [3.07, 5.61, 7.15], [0.26, 5.09, 3.37], [5.95, 5.14, 6.99], [6.82, 1.91, 7.15], [9.18, 4.79, 4.64], [0.36, 8.38, 3.79], [4.99, 8.71, 3.43], [0.24, 9.96, 9.84], [2.3, 8.31, 10.25], [2.59, 6.01, 4.1], [6.14, 3.72, 1.53], [1.04, 0.97, 7.36], [5.25, 8.35, 0.94], [7.82, 4.43, 9.29], [9.16, 1.84, 9.33], [5.89, 6.21, 3.75], [6.07, 2.34, 4.14], [9.17, 1.6, 5.13], [0.42, 6.35, 1.34], [0.97, 5.87, 9.34], [8.84, 4.98, 1.54], [7.82, 7.22, 6.51], [8.92, 4.16, 7.05]]}}, "density": {"method": "It's an input.", "g_per_cm3": 2.6}, "pressure": {"method": "The static pressure at that density, in r²SCAN+rVV10 by our DFT code.", "known_error": "It was within 1.5 GPa of VASP's in 19 films. It depends on the quench, and isn't a prediction of a deposited film's stress.", "caution": "Some of these results are doubtful; see the notes after them.", "gpa": -11.4, "notes_on_the_results": {"caution": ["At this density the quenched network is strongly stretched, so the values below aren't those of a film that is free of stress."]}}, "thermal_conductivity": {"method": "Calculated by the harmonic theory of Allen and Feldman, in r²SCAN+rVV10 without spin, by our plane-wave PAW DFT code. That relaxed the cell's atoms again at its volume, to 0.003 eV/Å, and found its force constants by perturbation theory, at 500 eV and the k-point (¼, ¼, ¼). They were interpolated to 4×4×4 wavevectors. The long-ranged forces of the Born charges are left out in this cell, where the filled and empty levels at that k-point, which may be a defect's, lie within 0.5 eV, and the levels there are smeared by 0.05 eV. A mode's diffusivity sums its couplings to the others by the heat flux, and we gave that sum's delta function a Gaussian's standard deviation of 1.7 meV, which is four spacings of the lower half of the modes. The modes have Bose–Einstein statistics, and the structure is frozen at every temperature. Anharmonicity, the long free paths of sound waves, any electrons' heat and a film's interfaces are left out.", "known_error": "It failed its check, and can read far too low. For 17 films of silicon nitride, silicon and carbon at room temperature, it gave a median 0.7 of the measured value, and 0.4 to 1.0 for eight in ten. It told them apart no better than one constant does. Hydrogenated silicon came out at a third of the measured value, and a bulk diamond-like carbon at under a tenth. Three carbon films read 0.8 to 1.5 at room temperature, and 0.4 to 0.9 at 100 K.", "cautions": ["Some of these results are doubtful; see the notes after them."], "at_300_k_w_per_m_k": 1.3, "along_x_y_and_z_at_300_k_w_per_m_k": [1.39, 1.2, 1.3], "by_temperature_w_per_m_k": {"100 K": 0.539, "150 K": 0.844, "200 K": 1.06, "250 K": 1.2, "300 K": 1.3, "400 K": 1.41, "500 K": 1.48, "600 K": 1.52}, "notes_on_the_results": {"cautions": ["In this cell, halving or doubling the Gaussian changes the value at 300 K by 13%.", "In this cell, halving or doubling the Gaussian changes the value at 100 K by 27%."]}}, "run_times": ["r²SCAN+rVV10 relaxation, perturbation theory and Allen–Feldman sums in our DFT code (100 atoms): 441 s on 16 vCPUs (AMD EPYC)."]}